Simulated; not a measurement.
{"formula": "FeRh4Ir", "space_group": "Pmmm", "property": "magnetic ground state among collinear orders", "method": {"name": "r²SCAN", "program": "dft", "known_error": "On metals of V to Ni other than oxides and halides in our tests, it told rightly whether a magnet has a net moment or is an antiferromagnet in 82 of 96, made strong magnets' net moments 14% too large on average, and gave moments to 13 of 22 that have no magnetic order. Its competing phases and elements may have used any of our builds. Put on one zero, their energies agreed within 0.13 meV per atom in nine of ten, but about one magnetic run in fifty ended in another state."}, "notes": ["The moments are spins alone, and a site's is that within a sphere whose radius is about 0.4 of its atom's shortest bond.", "A label such as Rh1 counts that element's sites, in the structure's order.", "The values with spin–orbit coupling rest on a further run, with no atom moved and the spins started along c. All the others leave it out.", "r²SCAN puts the magnetic metals Cr, Fe and Co too low in energy beside many of their compounds, so one that has been made can seem unstable, most of all where that element is among its competing phases.", "Plain r²SCAN's moments in the antiferromagnetic metals that we tested were about right where the measured ones are large, but 1 to 2 μB too high where those are about 2 μB or less. Plain r²SCAN also gives moments, small or large, to many metals that have no magnetic order."], "caution": "Some of these results are doubtful; see the notes after them.", "structure": {"cell": {"a": 2.691, "b": 3.764, "c": 8.08}, "sites": [["Fe", "1a", 0, 0, 0], ["Rh", "2q", 0, 0, 0.3314], ["Rh", "2t", 0.5, 0.5, 0.1627], ["Ir", "1h", 0.5, 0.5, 0.5]], "relaxed_in": "r²SCAN", "starting_structure": "a calculated one from the Alexandria database"}, "values": {"magnetic_order": "antiferromagnetic", "kind_of_order_is_decided_in_this_method": true, "net_moment_μB_per_formula_unit": 0.0, "site_moments_μB": {"Fe": [3.27, -3.27], "Rh1": [0.08, -0.08], "Rh2": [0.32, -0.32]}, "with_spin_orbit": {"sizes_of_spin_moments_μB": {"Fe": 3.27, "Rh": {"from": 0.07, "to": 0.3}}}, "without_it_on_the_same_k_points": {"sizes_of_spin_moments_μB": {"Fe": 3.28, "Rh": {"from": 0.06, "to": 0.3}}}, "list_of_orders": [{"order": "the ground state's order (spins opposed in none of the Fe–Fe pairs at 2.69 Å, none at 3.76 Å and all at 8.07 Å)", "energy_meV_per_magnetic_atom": -9.3}, {"order": "spins opposed in none of the Fe–Fe pairs at 2.69 Å, none at 3.76 Å and half at 8.07 Å", "energy_meV_per_magnetic_atom": -1.6}, {"order": "parallel spins", "energy_meV_per_magnetic_atom": 0}, {"order": "spins opposed in half of the Fe–Fe pairs at 2.69 Å, none at 3.76 Å and none at 8.07 Å", "energy_meV_per_magnetic_atom": 3.1}, {"order": "spins opposed in all of the Fe–Fe pairs at 2.69 Å, none at 3.76 Å and none at 8.07 Å", "energy_meV_per_magnetic_atom": 42}]}, "ground_state": {"method": "r²SCAN", "program": "dft", "energy_above_hull_meV_per_atom": 60}, "notes_on_the_results": {"notes": ["By their coarse meshes of k-points, the list's energies can be several meV off.", "Spins are parallel out to 7.99 Å, and opposed in half of the Fe–Fe pairs at 8.08 Å and in all at 8.52 Å. The spins form alternating (001) layers, 8.1 Å apart.", "This is the lowest state found from 12 collinear starts. The list's distances and energies, per Fe, are from rougher runs with fewer k-points, on the structure relaxed from parallel spins. With the two compared states relaxed and with the full k-points, this state lies 8.7 meV per Fe below parallel spins. The list leaves out further states, from +40 up."]}}